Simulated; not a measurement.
{"material": "amorphous SiO₂/largely crystalline HfO₂ with an oxide layer of 50% Dy and 50% Li", "family": "dipole layers between amorphous silica and largely crystalline hafnia", "design": {"dopant": "Li", "codopant": "Dy", "share": 50}, "added_cations_1e14_per_cm2": {"Dy": 3.63, "Li": 3.63}, "method": "Learned potentials made this structure. NEP89 quenched the two films, and PET-MAD relaxed them, and then, with every mass set to 25 u, melted the middle of the stack at 5000 K, held it at 3200 K for 4.5 ps, cooled it to 1400 K in 9 ps and then to 100 K, and relaxed it. r²SCAN in our DFT code at 500 eV (PAW, Γ point, dipole correction) then relaxed it for up to 12 steps, towards 0.12 eV/Å. Atoms tagged 0 stayed where the potentials put them, and those tagged 2 moved as one body. The undoped stacks' and crystalline oxides' values were calculated beforehand in our DFT code, with the same PAW files. A threshold shift is the vacuum step of a blank, which is the same stack with a layer of HfO₂, less this stack's. The learned potential is poor for open 4f shells, so it melted Y in place of Dy, and only the DFT relaxation tells the two apart. There Dy is trivalent, with its 4f electrons held in the core, so their levels are left out of the gap.", "check_against_measurements": "This method missed its check: for six elements, differences between mean shifts were 0.32 V off, where 0.25 was allowed and predicting no change gives 0.44. That supports a large change's direction, and not its size. The other quantities are unchecked. Measured with Dy alone, in other stacks: about −0.25 V from a 1 nm cap, of which an unknown share reached the interface (Van Elshocht et al., Journal of Vacuum Science and Technology B 27, 209, 2009). No measured shift was compared for Li.", "limits": "There is no silicon channel, gate metal or fixed charge, and the layer was put at the interface by hand. The potentials have no explicit long-range electrostatics. PET-MAD's energies favour large dipoles more than r²SCAN's do, so it probably exaggerates differences between layers. The slab's free faces can set its gap. The melt's height is fixed by an assumed volume for each oxide, which the added thickness mostly repeats.", "note": "This is one small glass. Its step scatters from glass to glass by 0.6 to 1.2 V, depending on the layer, so only the mean of many is a prediction. A state's shares are as our DFT code divides it among the atoms, and another division would give other shares.", "caution": "Some of these results are doubtful; see the notes after them.", "zero_of_the_shifts": "The blank only adds HfO₂ to HfO₂, which should shift nothing, yet its vacuum step lies 0.26 ± 0.05 V from that of the stack with no layer, for an unknown cause. So the zero of these shifts is unsure by about that much, and those from the blank were mostly more negative than the measured ones.", "threshold_shift_of_all_cells_V": {"mean": -0.614, "standard_error": 0.071, "cells": 128, "mean_from_the_stack_with_no_layer": -0.349}, "r2SCAN": {"vacuum_step_hafnia_less_silica_eV": -0.084, "slab_gap_eV": 4.276, "highest_filled_state_shares": {"Si": 0.0, "O": 0.95, "Hf": 0.03, "Li": 0.01, "Dy": 0.01}, "lowest_empty_state_shares": {"Si": 0.0, "O": 0.45, "Hf": 0.54, "Li": 0.0, "Dy": 0.01}, "threshold_shift_V": -0.312, "largest_force_left_eV_per_angstrom": 0.081, "dopants": {"Dy": {"effective_coordination_number": 5.38, "oxygen_bond_angstrom": 2.276, "share_of_its_oxygens_on_Si": 0.28, "share_of_its_oxygens_on_Hf": 0.78}, "Li": {"effective_coordination_number": 3.39, "oxygen_bond_angstrom": 1.921, "share_of_its_oxygens_on_Si": 0.36, "share_of_its_oxygens_on_Hf": 0.73}}, "Si_O_Si_bridges": 43, "oxygens_on_one_Si": 10, "O_O_bonds": 0}, "structure_from_the_learned_potentials": {"cell_angstrom": [10.5, 10.5, 29.0], "elements": "Si O O Si Si Si Si O O Si Si O Si O O O O O O Si O O Si O O O O Si O Si O Si O O O O O O Si O O O Si O Si O Si Si O Si O Si Si O O Si O O O O O O O Si O Si O O O O O O O O O O Hf O O O O O O Hf Hf O Hf Hf Hf Hf O Hf O O Hf Hf Hf O O O O O O Hf Hf O O O O O O O Hf O O Hf O O O O O Hf O Hf O O O O O O O Hf O Hf O Hf Hf O O O Hf O Hf Hf Li Li O O O Dy Dy Dy O Li Dy O O O Li O", "tags": "1110011111001010100011011001101010001010101110000111001010011011011101011112112112111111121112112111212211211121221112212111221212211211211122111111111111111111", "positions_angstrom": [[8.951, 10.205, 13.545], [4.649, 4.724, 10.275], [3.428, 8.966, 11.868], [3.596, 3.694, 6.459], [5.059, 10.08, 8.279], [7.789, 3.406, 12.112], [3.543, 5.472, 11.181], [9.2, 10.485, 11.965], [7.368, 10.439, 13.849], [2.019, 8.768, 12.657], [6.963, 6.134, 8.046], [6.933, 4.547, 8.337], [9.929, 9.555, 10.866], [4.485, 0.013, 5.068], [6.822, 4.385, 12.99], [4.47, 0.942, 7.583], [5.584, 1.837, 14.373], [0.477, 1.61, 7.726], [4.698, 9.013, 7.131], [1.615, 8.083, 6.918], [4.334, 6.581, 11.987], [10.34, 5.926, 9.152], [4.222, 6.594, 6.412], [0.267, 4.758, 11.362], [7.975, 3.746, 10.554], [10.227, 4.294, 7.068], [6.672, 10.283, 8.445], [4.822, 9.499, 11.304], [7.097, 1.965, 12.204], [5.058, 1.201, 6.065], [9.21, 3.318, 12.862], [3.952, 9.093, 5.667], [1.967, 9.938, 13.829], [4.401, 7.62, 5.131], [2.312, 8.982, 5.708], [0.42, 6.954, 6.845], [1.877, 7.338, 13.334], [8.428, 6.353, 7.344], [4.394, 3.311, 9.516], [5.656, 6.439, 7.154], [0.839, 9.069, 11.518], [4.059, 3.789, 8.006], [6.315, 0.968, 13.186], [3.385, 2.446, 10.489], [7.206, 3.246, 9.219], [4.502, 2.638, 5.615], [7.608, 0.792, 7.546], [0.862, 3.185, 7.543], [8.03, 2.126, 8.418], [7.444, 7.668, 10.767], [2.98, 4.335, 12.243], [0.949, 5.061, 9.934], [9.959, 5.845, 7.584], [2.048, 3.235, 6.443], [10.121, 10.491, 9.57], [10.395, 0.1, 7.98], [6.899, 7.028, 9.387], [1.39, 3.783, 8.97], [3.802, 5.15, 5.81], [4.494, 9.835, 9.751], [5.195, 0.24, 12.283], [8.996, 0.065, 7.117], [1.116, 2.431, 11.94], [2.75, 2.717, 11.971], [0.916, 9.347, 7.719], [0.256, 3.703, 12.585], [5.797, 2.524, 9.562], [8.846, 8.408, 10.477], [6.688, 1.162, 6.23], [2.294, 5.92, 10.254], [2.917, 7.122, 7.326], [7.644, 6.608, 11.962], [9.274, 8.298, 16.659], [3.908, 0.234, 19.877], [9.822, 0.671, 16.88], [6.764, 0.292, 23.932], [5.966, 6.346, 13.066], [1.924, 1.062, 15.912], [8.694, 6.069, 22.291], [7.04, 9.736, 17.673], [4.806, 5.18, 14.293], [9.958, 4.028, 21.55], [9.053, 2.534, 19.057], [5.24, 8.067, 16.202], [0.634, 5.165, 17.41], [6.309, 6.056, 21.066], [2.76, 7.59, 18.394], [8.268, 4.084, 17.527], [0.104, 2.441, 20.392], [5.292, 5.869, 22.801], [9.215, 7.573, 20.158], [5.591, 2.319, 20.997], [4.517, 9.502, 15.097], [3.604, 9.46, 22.759], [5.69, 9.922, 19.223], [10.426, 5.986, 20.88], [7.631, 7.647, 21.585], [3.255, 7.963, 20.288], [5.027, 4.034, 16.565], [6.395, 1.419, 19.111], [6.676, 4.87, 23.775], [9.439, 8.736, 14.03], [0.396, 7.57, 22.055], [5.524, 9.911, 22.741], [5.803, 6.038, 19.143], [6.627, 8.226, 19.872], [7.438, 2.735, 21.842], [3.89, 5.676, 18.98], [6.57, 4.25, 18.812], [1.073, 6.564, 18.885], [2.016, 2.532, 21.676], [0.44, 6.332, 15.784], [2.768, 0.604, 21.504], [6.09, 7.939, 22.912], [7.242, 2.36, 16.798], [8.328, 8.06, 18.308], [6.628, 7.004, 17.548], [6.41, 0.324, 21.124], [4.65, 4.156, 21.778], [9.12, 9.873, 19.251], [3.538, 6.6, 23.303], [2.851, 4.094, 20.611], [4.187, 2.883, 19.506], [8.366, 0.864, 18.07], [8.573, 9.326, 22.203], [9.917, 0.86, 21.647], [4.309, 1.18, 16.895], [8.929, 2.456, 23.881], [9.066, 5.806, 18.175], [1.865, 5.695, 21.269], [4.484, 1.346, 22.328], [6.1, 3.82, 14.96], [2.208, 4.434, 16.489], [8.206, 0.985, 22.762], [9.922, 0.752, 14.288], [10.186, 9.435, 20.985], [8.33, 4.112, 22.976], [1.738, 9.115, 17.568], [1.254, 0.838, 19.811], [1.224, 3.823, 19.329], [2.488, 7.728, 22.059], [1.483, 9.659, 21.807], [3.573, 0.704, 14.854], [5.345, 2.571, 17.812], [9.504, 2.016, 15.593], [3.729, 5.118, 17.131], [3.197, 1.895, 13.248], [6.518, 7.385, 14.671], [0.911, 4.088, 13.98], [2.448, 0.569, 18.046], [8.9, 6.874, 15.107], [2.37, 5.674, 14.59], [4.512, 8.805, 18.025], [1.286, 3.0, 15.659], [0.416, 9.685, 15.722], [7.706, 4.831, 15.675], [10.032, 3.602, 16.72], [3.624, 6.932, 16.453], [0.902, 0.9, 13.123], [6.166, 8.555, 11.374]]}, "structure_after_r2SCAN": {"cell_angstrom": [10.5, 10.5, 29.0], "elements": "Si O O Si Si Si Si O O Si Si O Si O O O O O O Si O O Si O O O O Si O Si O Si O O O O O O Si O O O Si O Si O Si Si O Si O Si Si O O Si O O O O O O O Si O Si O O O O O O O O O O Hf O O O O O O Hf Hf O Hf Hf Hf Hf O Hf O O Hf Hf Hf O O O O O O Hf Hf O O O O O O O Hf O O Hf O O O O O Hf O Hf O O O O O O O Hf O Hf O Hf Hf O O O Hf O Hf Hf Li Li O O O Dy Dy Dy O Li Dy O O O Li O", "tags": "1110011111001010100011011001101010001010101110000111001010011011011101011112112112111111121112112111212211211121221112212111221212211211211122111111111111111111", "positions_angstrom": [[8.855, 10.152, 13.504], [4.616, 4.687, 10.286], [3.354, 8.921, 11.834], [3.596, 3.694, 6.459], [5.059, 10.08, 8.279], [7.732, 3.36, 12.12], [3.497, 5.432, 11.18], [9.079, 10.42, 11.92], [7.278, 10.394, 13.84], [1.944, 8.695, 12.626], [6.963, 6.134, 8.046], [6.933, 4.547, 8.337], [9.86, 9.512, 10.843], [4.485, 0.013, 5.068], [6.773, 4.336, 13.003], [4.47, 0.942, 7.583], [5.467, 1.77, 14.341], [0.477, 1.61, 7.726], [4.698, 9.013, 7.131], [1.615, 8.083, 6.918], [4.279, 6.547, 11.984], [10.325, 5.918, 9.151], [4.222, 6.594, 6.412], [0.222, 4.72, 11.35], [7.925, 3.722, 10.567], [10.227, 4.294, 7.068], [6.672, 10.283, 8.445], [4.758, 9.442, 11.284], [7.033, 1.921, 12.21], [5.058, 1.201, 6.065], [9.161, 3.273, 12.849], [3.952, 9.093, 5.667], [1.874, 9.843, 13.812], [4.401, 7.62, 5.131], [2.312, 8.982, 5.708], [0.42, 6.954, 6.845], [1.793, 7.248, 13.264], [8.428, 6.353, 7.344], [4.373, 3.282, 9.51], [5.656, 6.439, 7.154], [0.763, 9.034, 11.503], [4.059, 3.789, 8.006], [6.224, 0.917, 13.168], [3.358, 2.392, 10.45], [7.187, 3.24, 9.214], [4.502, 2.638, 5.615], [7.608, 0.792, 7.546], [0.862, 3.185, 7.543], [8.03, 2.126, 8.418], [7.397, 7.625, 10.784], [2.918, 4.266, 12.199], [0.923, 5.047, 9.937], [9.959, 5.845, 7.584], [2.048, 3.235, 6.443], [10.089, 10.462, 9.56], [10.395, 0.1, 7.98], [6.862, 6.992, 9.398], [1.39, 3.783, 8.97], [3.802, 5.15, 5.81], [4.461, 9.799, 9.728], [5.129, 0.192, 12.243], [8.996, 0.065, 7.117], [1.048, 2.372, 11.867], [2.687, 2.65, 11.922], [0.916, 9.347, 7.719], [0.207, 3.634, 12.549], [5.782, 2.506, 9.544], [8.8, 8.348, 10.45], [6.688, 1.162, 6.23], [2.26, 5.912, 10.256], [2.917, 7.122, 7.326], [7.59, 6.577, 11.992], [9.104, 8.159, 16.626], [3.689, 0.123, 19.833], [9.612, 0.544, 16.808], [6.508, 0.174, 23.882], [5.884, 6.271, 13.075], [1.758, 0.965, 15.868], [8.438, 5.95, 22.242], [6.812, 9.599, 17.59], [4.709, 5.093, 14.246], [9.702, 3.91, 21.501], [8.837, 2.384, 18.984], [5.11, 8.006, 16.187], [0.465, 5.06, 17.369], [6.054, 5.942, 21.017], [2.575, 7.49, 18.336], [8.116, 3.954, 17.523], [-0.136, 2.319, 20.352], [5.036, 5.75, 22.752], [8.97, 7.459, 20.123], [5.335, 2.206, 20.952], [4.391, 9.426, 15.058], [3.349, 9.342, 22.71], [5.478, 9.823, 19.18], [10.167, 5.861, 20.838], [7.375, 7.528, 21.536], [3.019, 7.853, 20.243], [4.866, 3.953, 16.519], [6.185, 1.302, 19.047], [6.421, 4.752, 23.726], [9.324, 8.68, 14.004], [0.141, 7.451, 22.006], [5.268, 9.793, 22.692], [5.604, 5.912, 19.094], [6.398, 8.118, 19.821], [7.182, 2.617, 21.792], [3.697, 5.58, 18.923], [6.374, 4.127, 18.79], [0.887, 6.483, 18.809], [1.76, 2.413, 21.627], [0.296, 6.228, 15.73], [2.513, 0.485, 21.454], [5.834, 7.821, 22.862], [7.044, 2.283, 16.738], [8.13, 7.939, 18.26], [6.446, 6.878, 17.518], [6.154, 0.206, 21.075], [4.394, 4.037, 21.729], [8.884, 9.761, 19.187], [3.282, 6.482, 23.254], [2.601, 3.978, 20.574], [3.945, 2.773, 19.446], [8.14, 0.731, 17.969], [8.317, 9.208, 22.153], [9.661, 0.742, 21.597], [4.133, 1.094, 16.852], [8.673, 2.337, 23.831], [8.895, 5.663, 18.214], [1.609, 5.576, 21.219], [4.229, 1.228, 22.278], [5.997, 3.737, 14.959], [2.061, 4.349, 16.491], [7.951, 0.866, 22.712], [9.848, 0.688, 14.229], [9.93, 9.317, 20.946], [8.075, 3.993, 22.927], [1.568, 9.036, 17.514], [1.025, 0.728, 19.764], [0.978, 3.713, 19.286], [2.232, 7.609, 22.01], [1.227, 9.54, 21.758], [3.439, 0.617, 14.832], [5.146, 2.491, 17.78], [9.396, 1.926, 15.55], [3.582, 5.049, 17.093], [3.1, 1.794, 13.192], [6.407, 7.321, 14.673], [0.882, 3.99, 13.943], [2.258, 0.49, 18.01], [8.761, 6.786, 15.034], [2.262, 5.62, 14.591], [4.306, 8.71, 17.981], [1.159, 2.919, 15.631], [0.261, 9.585, 15.686], [7.576, 4.76, 15.68], [9.874, 3.492, 16.682], [3.489, 6.846, 16.387], [0.853, 0.835, 13.093], [6.107, 8.509, 11.355]]}, "notes_on_the_results": {"known_limit": "Where our DFT code holds a lanthanide's 4f shell in the core, it uses pslibrary's PAW files with an added f projector. That projector was set by agreement with VASP, so a repeat in VASP isn't wholly independent. "}, "run_times": ["melt and quench of 2 cells with the learned potential PET-MAD, 64 runs (160 atoms): 2,082 to 7,195 s each on 4 vCPUs (AMD EPYC, Intel Xeon).", "r²SCAN relaxation in our DFT code, 128 runs (160 atoms): 103 to 866 s each on 16 vCPUs (AMD EPYC, Intel Xeon).", "HSE06 single point in our DFT code, 4 runs (160 atoms): 633 to 886 s each on 16 vCPUs (AMD EPYC, Intel Xeon)."]}